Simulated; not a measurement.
{"formula": "Sr3LaMn4O12", "space_group": "Pmm2", "property": "magnetic ground state among collinear orders", "method": {"name": "r²SCAN+U (U = 1.7 eV on Mn)", "program": "dft", "known_error": "On oxides and halides with a U in our tests, it told rightly whether a magnet has a net moment or is an antiferromagnet in 158 of 184, missed measured ordered moments by 0.3 μB on average, and gave an order to 10 of 11 that really have none. Its competing phases and elements may have used any of our builds. Put on one zero, their energies agreed within 0.13 meV per atom in nine of ten, but about one magnetic run in fifty ended in another state."}, "notes": ["The moments are spins alone, and a site's is that within a sphere whose radius is about 0.4 of its atom's shortest bond.", "A label such as Mn1 counts that element's sites, in the structure's order."], "caution": "Some of these results are doubtful; see the notes after them.", "values": {"magnetic_order": "antiferromagnetic", "kind_of_order_is_decided_in_this_method": true, "net_moment_μB_per_formula_unit": 0.0, "site_moments_μB": {"Mn1": [2.81, -2.81], "Mn2": [2.81, -2.81]}, "list_of_orders": [{"order": "parallel spins", "energy_meV_per_magnetic_atom": 0}, {"order": "spins opposed in none of the Mn2–Mn2 pairs at 3.80 Å, none of the Mn1–Mn1 pairs at 3.80 Å, half of the Mn1–Mn2 pairs at 3.84 Å and none of the Mn1–Mn1 pairs at 3.85 Å", "energy_meV_per_magnetic_atom": 8.5}, {"order": "the ground state's order (spins opposed in all of the Mn2–Mn2 pairs at 3.80 Å, all of the Mn1–Mn1 pairs at 3.80 Å, none of the Mn1–Mn2 pairs at 3.84 Å and all of the Mn1–Mn1 pairs at 3.85 Å)", "energy_meV_per_magnetic_atom": 9.0}, {"order": "spins opposed in all of the Mn2–Mn2 pairs at 3.80 Å, all of the Mn1–Mn1 pairs at 3.80 Å, all of the Mn1–Mn2 pairs at 3.84 Å and all of the Mn1–Mn1 pairs at 3.85 Å", "energy_meV_per_magnetic_atom": 151}]}, "structure": {"cell": {"a": 5.448, "b": 7.564, "c": 5.464}, "sites": [["Sr", "1a", 0, 0, 0], ["Sr", "1b", 0, 0.5, 0.0014], ["Sr", "1c", 0.5, 0, 0.5022], ["La", "1d", 0.5, 0.5, 0.5057], ["Mn", "2g", 0, 0.2483, 0.502], ["Mn", "2h", 0.5, 0.2482, 0.0026], ["O", "1a", 0, 0, 0.4771], ["O", "1b", 0, 0.5, 0.5255], ["O", "1c", 0.5, 0, 0.0262], ["O", "1d", 0.5, 0.5, 0.9743], ["O", "4i", 0.2525, 0.2428, 0.7498], ["O", "4i", 0.2542, 0.2672, 0.2565]], "relaxed_in": "r²SCAN+U (U = 1.7 eV on Mn)", "starting_structure": "a calculated one from the Materials Project"}, "ground_state": {"method": "r²SCAN+U", "program": "dft", "energy_above_hull_meV_per_atom": 10}, "notes_on_the_results": {"notes": ["By their coarse meshes of k-points, the list's energies can be several meV off.", "The crystal's relaxation began in space group P2 with 20 atoms in the primitive cell, and ended within 0.03 Å of the higher symmetry of space group Pmm2.", "Spins are opposed in all of the Mn2–Mn2 pairs at 3.76 Å and in all of the Mn1–Mn1 pairs at 3.76 Å. The spins form alternating (010) layers, 3.8 Å apart. The pairs that O bridges at over 140° are Mn–O–Mn at 3.76 Å (172°) and 3.81 Å (171 to 172°), all opposed; and Mn–O–Mn at 3.86 Å (171 to 177°), all parallel.", "This is the lowest state found from 34 collinear starts. The list's distances and energies, per Mn, are from rougher runs with fewer k-points, on the structure relaxed from parallel spins. With the two compared states relaxed and with the full k-points, this state lies 6.0 meV per Mn below parallel spins. The list leaves out further states, from +9.1 up.", "This order ends lower than in the list, after a relaxation that strains the crystal by up to 1.1%.", "The electrons with a U may settle in several states, and this is the lowest that a search found in this cell.", "The crystal comes out as a metal with its U, which suits insulators: a U favours moments, and an order of charges or orbitals that would open a gap can be missed."]}}